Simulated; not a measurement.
{"formula": "Mg3(BO3)F3", "space_group": "P6_3/m", "property": "point defect", "of": {"defect": "Be on B's site"}, "method": {"name": "r²SCAN supercell at one k-point, searched from several starting structures in PBEsol, corrected for its size, and set against HSE06's band edges", "program": "VASP 6.6.1, with our DFT code for the band edges and the permittivity, and pydefect 0.10.1 for the correction", "known_error": "Twenty-four acceptors' levels were 0.26 eV from measured ones on average, and mostly too deep; formation energies were 0.5 eV off for Schottky and Frenkel pairs, nearly all in halides, and a like calculation of neutral oxygen vacancies was 0.8 eV off."}, "notes": ["Charges from +1 to −1 were calculated, in a supercell of 120 atoms whose images lie 10.8 Å apart. There, at one mean-value k-point, away from Γ, VASP relaxed eight defect structures with PBEsol, and then, with r²SCAN, the best at each charge that the defect held. A relaxation stops, often at its first step in the second functional, once it is predicted to gain under 4 meV more in the first or 8 meV in the second, and that gain is counted. One that runs out of steps may have up to 50 meV left. The size correction (after Kumagai and Oba) uses a static permittivity of 5.3 to 5.6 by axis.", "Only the nearest neighbours are listed, so longer bonds may be left out.", "The remaining notes are on the crystal's structure and ground state.", "The gap in r²SCAN is typically 20 to 30% too narrow, by our tests."], "caution": "Some of these results are doubtful; see the notes after them.", "structure": {"cell": {"a": 8.806, "c": 3.088}, "sites": [["Mg", "6h", 0.367, 0.0299, 0.25], ["B", "2c", "1/3", "2/3", 0.25], ["O", "6h", 0.1545, 0.6042, 0.25], ["F", "6h", 0.3, 0.2101, 0.25]], "relaxed_in": "r²SCAN", "starting_structure": "a calculated one from the Materials Project"}, "values": {"stable_charges": null, "transition_levels": null, "formation_energy_with_fermi_level_at_valence_band_top_eV": null, "formation_energy_with_fermi_level_in_mid_gap_eV": null}, "ground_state": {"method": "r²SCAN", "program": "our DFT code", "energy_above_hull_meV_per_atom": 0, "magnetic_order": "none"}, "notes_on_the_results": {"notes": ["The band edges are HSE06's, by our DFT code, 7.6 eV apart. Aligned by the mean electrostatic potential, HSE06's valence-band top lies 0.94 eV below r²SCAN's, and its conduction-band bottom 0.24 eV above r²SCAN's, whose gap is 6.41 eV with the supercell's settings. Unless it is said below, a deep level stays put while those edges move, so its depth changes by that edge's shift.", "The defect's levels aren't settled, since at a charge of +1 a run didn't finish or didn't settle.", "The study goes on without counting those runs of the defect, so none of the numbers below is settled. As the Fermi level rises through the gap, the defect's charge goes from 0 to −1. (0/−1) lies 2.69 eV above the valence-band top and 4.90 eV below the conduction-band bottom: its hole traps itself on a single O (one with 1 Be and 3 Mg neighbours). That comes from the closed shell's own orbital, counted from the band edge, which avoids the self-interaction that spreads such a carrier. This level moves with that edge, so HSE06's shift is no part of its depth. A missing state could only deepen the acceptor level.", "At a charge of −1, it has 3 O at 1.53 Å, where B had 3 O at 1.38 Å. At a charge of 0 the defect has the trapped hole. 77% of its orbital is on one O, with 9% on another O nearby. The first O's bond to Be, of 1.54 Å, lengthens by 0.02 Å, and its 3 bonds to Mg, of 1.99 Å, lengthen by between 0.15 and 0.21 Å.", "Formation energy, not settled: 0.43 eV with the Fermi level in mid-gap (1.54 eV at the valence-band top and −3.36 eV at the conduction-band bottom), under the conditions of growth that favour the defect most, with chemical potentials, counted from the elements at 0 K, of −4.86 eV for Be and −5.61 eV for B, in equilibrium with O₂ gas at 1000 K and 1 bar, solid MgF₂ from the Materials Project, solid BeO from the Materials Project and solid MgO from the Materials Project. Where the energy is below zero, the defect would form until it had moved the Fermi level.", "At a charge of 0 the defect can capture an electron from the conduction-band bottom, which frees 4.90 eV. Its luminescence isn't settled, since its levels aren't, so these numbers are only for information. The atoms then move, by 1.9 amu^½ Å in mass-weighted distance, and give 1.59 eV to phonons, so the emission peaks at 3.31 eV. Of that relaxation, 0.47 eV is the correction for the cell's size, mostly for the ions' polarisation beyond it. The motion and its forces are only those within the cell. By the forces that set off that motion, the phonons' mean energy is 75 meV, and so the Huang–Rhys factor is 21. That makes the band 0.81 eV wide at half its height in the cold, and 0.86 eV at 300 K. The two states' parabolas cross 1.7 eV up, which is the classical barrier to capture without light. Any error in HSE06's gap passes into these energies.", "At a charge of +1 at least one starting structure didn't settle, or rearranged the whole cell, and is left out.", "These further numbers aren't settled. A state at a charge of +1 isn't counted, since this method can't put a further, loosely held hole on the same footing as the trapped first one. If it is counted, then by r²SCAN's own states, at +1, 0 and −1, without the trapped one, (+1/0) lies 0.50 eV above the valence-band top."]}, "run_times": {"this_property": ["Our DFT code, r²SCAN single point (20 atoms, 72 k-points): 12 s on 4 vCPUs (Intel Xeon).", "Our DFT code, HSE06 single point with band energies (20 atoms, 54 k-points, bands at 1 k-point): 32 s on 16 vCPUs (AMD EPYC).", "Our DFT code, r²SCAN single point with band energies (20 atoms, 160 k-points, bands at 4 k-points): 13 s on 4 vCPUs (Intel Xeon).", "Our DFT code, r²SCAN DFPT Γ-point phonons, permittivity and Born charges with their ground state (20 atoms, 72 k-points, further k-points of its own for the field's response): 29 s on 16 vCPUs (AMD EPYC).", "pydefect, finite-size charge corrections, 14 runs: 2 to 4 s each on 4 vCPUs (AMD EPYC), summing to 39 s.", "Its runs, timed or not, include those on the perfect crystal, and any on an element, but not those behind its hull of competing phases."]}}